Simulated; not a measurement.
{"formula": "Hf3SiO8", "space_group": "I-42m", "property": "point defect", "of": {"defect": "P on Si's site"}, "method": {"name": "r²SCAN supercell at one k-point, searched from several starting structures in PBEsol, corrected for its size, and set against HSE06's band edges", "program": "VASP 6.6.1, with our DFT code for the band edges and the permittivity, and pydefect 0.10.1 for the correction", "known_error": "Twenty donors' levels were 0.15 eV from measured ones on average, but the seven deeper than 0.1 eV were 0.4 off and the worst 1.4; formation energies were 0.5 eV off for Schottky and Frenkel pairs, nearly all in halides, and a like calculation of neutral oxygen vacancies was 0.8 eV off."}, "notes": ["Charges from +1 to −1 were calculated, in a supercell of 96 atoms whose images lie 9.9 Å apart. There, at one mean-value k-point, away from Γ, VASP relaxed eight defect structures with PBEsol, and then, with r²SCAN, the best at each charge that the defect held. A relaxation stops, often at its first step in the second functional, once it is predicted to gain under 4 meV more in the first or 8 meV in the second, and that gain is counted. One that runs out of steps may have up to 50 meV left. The size correction (after Kumagai and Oba) uses a static permittivity of 15 to 22 by axis.", "The remaining notes are on the crystal's structure and ground state.", "The gap in r²SCAN is typically 20 to 30% too narrow, by our tests."], "caution": "Some of these results are doubtful; see the notes after them.", "structure": {"cell": {"a": 4.934, "c": 10.405}, "sites": [["Hf", "2a", 0, 0, 0], ["Hf", "4d", 0, 0.5, 0.25], ["Si", "2b", 0, 0, 0.5], ["O", "8i", 0.19, 0.19, 0.1614], ["O", "8i", 0.2026, 0.2026, 0.4162]], "relaxed_in": "r²SCAN", "starting_structure": "an ordered model of a disordered alloy, made by putting other elements into a structure from the Materials Project or the Crystallography Open Database and relaxing it with the learned potential PET-OMat"}, "values": {"host_band_gap_eV": 6.32, "stable_charges": [1], "further_charges_may_be_stable": true, "transition_levels": [], "formation_energy_with_fermi_level_at_valence_band_top_eV": {"+1": -3.49}, "formation_energy_with_fermi_level_in_mid_gap_eV": -0.33, "growth_for_these_energies": {"favours_the_defect": "most", "chemical_potentials_from_elements_at_0_K_eV": {"P": 0.0, "Si": -2.2}, "in_equilibrium_with": ["the phases into which the crystal would decompose, in its place", "elemental P", "solid HfO₂ from the Materials Project", "solid Hf₂O(PO₄)₂ from the Materials Project"]}}, "ground_state": {"method": "r²SCAN", "program": "our DFT code", "energy_above_hull_meV_per_atom": 58, "magnetic_order": "none"}, "notes_on_the_results": {"notes": ["Aligned by the mean electrostatic potential, HSE06's valence-band top lies 0.74 eV below r²SCAN's, and its conduction-band bottom 0.46 eV above r²SCAN's, whose gap is 5.11 eV with the supercell's settings. These values leave out spin–orbit coupling, which hardly changes the ground state's gap. Unless it is said below, a deep level stays put while those edges move, so its depth changes by that edge's shift.", "At a charge of +1, it has 4 O at 1.56 Å, where Si had 4 O at 1.66 Å. At a charge of −1, it has 3 O at 1.64 to 1.67 Å, where Si had 4 O at 1.66 Å (of which 1 O is now 2.53 Å away).", "These energies put the crystal 58 meV per atom above its competing phases of other formulas, so it is taken as level with them, which narrows the chemical potentials' range or fixes them.", "The following capture's numbers are only for information, and aren't settled, since the energy of one of its two charges isn't. At a charge of 0 the defect can capture a hole from the valence-band top, which frees 5.46 eV. The atoms then move, by 1.7 amu^½ Å in mass-weighted distance, and give 0.82 eV to phonons, so the emission peaks at 4.64 eV. Of that relaxation, 0.32 eV is the correction for the cell's size, mostly for the ions' polarisation beyond it. The motion and its forces are only those within the cell. By the forces that set off that motion, the phonons' mean energy is 78 meV, and so the Huang–Rhys factor is 11. That makes the band 0.60 eV wide at half its height in the cold, and 0.63 eV at 300 K. The two states' parabolas cross 6.5 eV up, which is the classical barrier to capture without light. Any error in HSE06's gap passes into these energies. This capture is at the level (+1/0), 5.46 eV above the valence-band top and 0.85 eV below the conduction-band bottom. That isn't among the levels above, since the state at a charge of 0 misses being stable by 0.12 eV where it comes nearest. In that state the electron traps itself. 80% of its orbital is on one Hf. The Hf's 8 bonds to O, of 2.12 to 2.37 Å, lengthen by between 0.04 and 0.11 Å.", "At a charge of −1, but for the move of the conduction-band bottom to HSE06's, electrons are bound hardly more deeply than in the perfect crystal, if at all, and may lie on the host. So that charge isn't counted. Whether a charge more negative than +1 is stable isn't known, since that turns on an energy that this method can't give.", "These numbers aren't settled, and are only for information. With the Fermi level at the valence-band top, the formation energy came out at 1.98 eV at a charge of 0 and 7.20 eV at −1. Counted from the valence-band top, the runs put the level (+1/−1) at 5.34 eV.", "O₂ is taken as no richer than at 1000 K and 1 bar, and all else is at 0 K. With the Fermi level less than 3.49 eV above the valence-band top its energy is below zero, so it would form until it had pushed the Fermi level back. No growth is in equilibrium with so unstable a crystal. Its own atoms' chemical potentials are on average 0.06 eV higher than those that are used, and one element's may be several times that, which would shift the formation energies, but not the levels.", "Only the nearest neighbours are listed, so longer bonds may be left out. HSE06 often makes so wide a gap too narrow, by a few tenths of an eV or, in the widest, by over 2 eV, so levels may lie further from one edge or both than is given, and one just inside the true gap may be missed. The edges' error also passes into the formation energies of charged states, and of those with a shallow or localised carrier."]}, "run_times": {"this_property": ["Our DFT code, HSE06 single point with band energies (12 atoms, 75 k-points, bands at 5 k-points): 48 s on 16 vCPUs (AMD EPYC).", "Our DFT code, r²SCAN single point with band energies (12 atoms, 147 k-points, bands at 4 k-points): 10 s on 4 vCPUs (AMD EPYC).", "Our DFT code, r²SCAN DFPT Γ-point phonons, permittivity and Born charges with their ground state (12 atoms, 75 k-points, further k-points of its own for the field's response): 17 s on 16 vCPUs (AMD EPYC).", "pydefect, finite-size charge corrections, 14 runs: 2 to 4 s each on 4 vCPUs, summing to 35 s.", "Its runs, timed or not, include those on the perfect crystal, and any on an element, but not those behind its hull of competing phases."]}}